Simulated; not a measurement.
{"formula": "C2H6N2O", "space_group": "P2_1/c", "property": "Bader charges", "method": {"name": "r²SCAN+rVV10, with Bader's analysis of the density", "program": "our DFT code", "known_error": "In our tests on over 100 crystals, our DFT code's and VASP's mean charges of an element differed by 0.01 e in the median, and by about 0.3 e at most, in perchlorates, where our DFT code's match a calculation with all the electrons."}, "notes": ["Sites are numbered by element in the order of the structure's list, and are given only where an element's atoms differ by 0.05 e or more.", "A Bader charge is not an oxidation state: in a salt it's usually smaller, and in an alloy it also counts how the atoms share the space.", "Our own script averages the atoms' charges, and gives any maximum of the density on a bond between two like atoms of a non-metal or metalloid to those atoms.", "The remaining notes are on the crystal's structure and ground state.", "In a crystal of molecules, the gap in r²SCAN+rVV10 was typically 35 to 45% narrower than by G₀W₀ in our tests."], "caution": "The crystal's structure or ground state is in some doubt; see the notes after the results.", "structure": {"cell": {"a": 4.641, "b": 7.09, "c": 10.23, "beta": 88.78}, "sites": [["C", "4e", 0.1633, -0.0204, 0.1485], ["C", "4e", 0.1998, 0.6679, 0.0447], ["H", "4e", -0.0298, 0.665, 0.068], ["H", "4e", 0.2272, 0.8324, 0.4382], ["H", "4e", 0.2113, 0.2603, 0.7319], ["H", "4e", 0.2972, 0.5407, 0.0847], ["H", "4e", 0.4694, 0.6264, 0.3133], ["H", "4e", 0.5381, 0.6428, 0.59], ["O", "4e", 0.1051, 0.4708, 0.3381], ["N", "4e", 0.3235, 0.6661, 0.6021], ["N", "4e", 0.3134, 0.1364, 0.1803]], "relaxed_in": "r²SCAN+rVV10", "starting_structure": "a measured one from the Crystallography Open Database"}, "values": {"mean_charges_e": {"C": 1.19, "H": 0.25, "O": -1.3, "N": -1.3}, "charges_of_unlike_sites_e": {"C1": 2.0, "C2": 0.38, "H1": 0.05, "H2": 0.02, "H3": 0.48, "H4": 0.04, "H5": 0.48, "H6": 0.47}, "mean_basin_volumes_Å3": {"C": 6.3, "H": 4.5, "O": 15.5, "N": 14.5}}, "ground_state": {"method": "r²SCAN+rVV10", "program": "our DFT code", "energy_above_hull_meV_per_atom": 64, "magnetic_order": "none"}, "notes_on_the_results": {"notes": ["The remaining notes are on the crystal's structure and ground state.", "The crystal's relaxation moved far from the starting structure.", "Its volume ends 14% smaller and its cell's c ends 21% shorter than in the measured structure from which it began. The calculation leaves out thermal and zero-point expansion."]}, "run_times": {"this_property": ["Our DFT code, r²SCAN+rVV10 single point with Bader charges (44 atoms, 112 k-points): 9 s on 16 vCPUs (AMD EPYC)."]}}